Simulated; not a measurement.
{"formula": "Ti2Fe2CoRhAl2", "space_group": "P-4m2", "property": "band gap under pressure", "method": {"name": "r²SCAN, from cells of slightly less and more volume with the shape and atoms relaxed, at 0 K", "program": "dft", "known_error": "In our tests of r²SCAN on nine mostly stiff crystals without moments, the gap's dE/d ln V was on average 1.0 eV from the measured one and its dE/dP 7 meV per GPa, though a soft crystal's error per GPa can be many times that."}, "notes": ["The remaining notes are on the crystal's structure and ground state.", "r²SCAN puts the magnetic metals Cr, Fe and Co too low in energy beside many of their compounds, so one that has been made can seem unstable, most of all where that element is among its competing phases.", "In an intermetallic compound, boride, carbide or silicide of a transition metal, the gap in r²SCAN can be too wide as well as too narrow."], "caution": "Some of these results are doubtful; see the notes after them.", "structure": {"cell": {"a": 4.133, "c": 5.851}, "sites": [["Ti", "2g", 0, 0.5, 0.2433], ["Fe", "1a", 0, 0, 0], ["Fe", "1c", 0.5, 0.5, 0.5], ["Co", "1b", 0.5, 0.5, 0], ["Rh", "1d", 0, 0, 0.5], ["Al", "2g", 0, 0.5, 0.7539]], "relaxed_in": "r²SCAN", "starting_structure": "a calculated one from the Open Quantum Materials Database"}, "values": {"gap_slope_with_pressure_meV_per_GPa": 0.3, "gap_slope_with_log_volume_eV": -0.06, "least_direct_gap_slope_with_log_volume_eV": -0.11, "hydrostatic_bulk_modulus_GPa": 209}, "ground_state": {"method": "r²SCAN", "program": "dft", "energy_above_hull_meV_per_atom": 8, "band_gap_eV": 0.19, "magnetic_order": "none"}, "notes_on_the_results": {"notes": ["With 1% less and more volume (steps of 0.01 in ln V), and the shape and atoms relaxed, the pressure changes by +2.14 and −2.05 GPa, which is a bulk modulus of 209 GPa. Each 1% of volume changes a by 0.33% and c by 0.33%.", "The r²SCAN gap changes by +1 meV when squeezed and by −1 meV when stretched, so dE/d ln V is −0.06 eV and dE/dP is 0.3 meV per GPa.", "The least direct gap changes by +1 meV when squeezed and by −1 meV when stretched, so its dE/d ln V is −0.11 eV and its dE/dP is 0.5 meV per GPa.", "A slope of under 1 eV in the volume is within the method's error, so even its sign is unsure."]}, "run_times": {"this_property": ["r²SCAN relaxation in a fixed cell, 5 runs (8 atoms, 392 k-points): from 16 s (1 step) to 36 s (4 steps) on 4 vCPUs (AMD EPYC), summing to 2.0 min.", "r²SCAN single point with band energies, 3 runs (8 atoms, 216 k-points, bands at 138 k-points): 16 to 26 s each on 4 vCPUs (AMD EPYC), summing to 59 s.", "Together these used 12 vCPU-minutes."]}}